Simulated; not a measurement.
{"formula": "LiCu3S2", "space_group": "Ibam", "property": "refractive index and optical absorption", "method": {"name": "r²SCAN by independent particles, moved to HSE06's gap, without excitons, local fields, phonons or spin–orbit coupling", "program": "dft", "known_error": "In our tests on 54 crystals with direct gaps over 1.2 eV, it missed the refractive index measured below the gap by 3% on average, while Abbe numbers were about a quarter too high, and absorption near the edge was often only half the measured."}, "notes": ["The onsets share the error of HSE06's gap. In our tests on 80 compounds of Cu or Ag, HSE06 missed the measured gap by 0.35 eV on average, and was usually too narrow.", "The remaining notes are on the crystal's structure and ground state.", "r²SCAN puts Cu's and Ag's filled d levels too high, so such a compound's gap is typically 0.6 to 1.1 eV too narrow, and can close."], "caution": "The crystal's structure or ground state is in some doubt; see the notes after the results.", "values": {"refractive_index_at_long_wavelengths": 2.43, "electronic_permittivity": 5.9, "refractive_index_at_589_nm": 2.64, "refractive_index_at_589_nm_by_polarisation": {"along a": 2.55, "along b": 2.58, "along c": 2.78}, "birefringence_at_long_wavelengths": 0.159, "birefringence_at_589_nm": 0.232, "abbe_number": null, "onset_of_direct_absorption_at_1_per_μm_eV": 2.38, "onset_above_band_gap_eV": 0.23, "onset_of_direct_absorption_at_10_per_μm_eV": 3.31, "direct_absorption_at_589_nm_per_μm": 0, "efficiency_of_an_ideal_solar_cell_0.5_μm_thick_by_direct_absorption_percent": 14.1}, "structure": {"cell": {"a": 6.604, "b": 10.963, "c": 5.904}, "sites": [["Li", "4a", 0, 0, 0.25], ["Cu", "4d", 0.5, 0, 0], ["Cu", "8e", 0.25, 0.25, 0.25], ["S", "8j", 0.229, 0.1092, 0]], "relaxed_in": "r²SCAN", "starting_structure": "a calculated one, made by putting other elements into a structure from the Materials Project or the Crystallography Open Database and relaxing it with the learned potential PET-OMat"}, "ground_state": {"method": "r²SCAN", "program": "dft", "energy_above_hull_meV_per_atom": 54, "magnetic_order": "none"}, "notes_on_the_results": {"notes": ["Every transition is moved up by 0.94 eV, which makes the least direct gap 2.15 eV, as in HSE06. That is also its band gap.", "The transition across r²SCAN's least direct gap, at Γ, is weak: its Kane energy 2|p|²/m is 0.33 eV, as a mean over polarisations (0.99 along a, 0.00 along b and 0.00 along c). The first transition at that point whose mean Kane energy is 1 eV or more lies 0.21 eV higher.", "Some polarisation reaches 1 per μm at 2.25 eV, and at 3.00 eV all of them do, a spread of 0.76 eV. By axis, it is first reached at 2.25 eV along a, 3.00 eV along b and 2.37 eV along c.", "Up to 9 eV, the mean ε₂, smoothed by 0.1 eV, has peaks of 8.4 at 5.5 eV and 5.9 at 7.8 eV.", "The mean index rises by 0.1894 from 656 to 486 nm, for an Abbe number of 8.7, which doesn't count, since the crystal absorbs at or near those wavelengths.", "Sunlight (AM1.5G) offers 11.4 mA/cm² above the band gap of 2.15 eV, of which a film 500 nm thick on a mirror, with no reflection at its front, absorbs 8.3. With only the radiative loss of a perfect absorber with that gap, a film's efficiency would be 14.1%.", "The remaining notes are on the crystal's structure and ground state.", "Another structure of this formula, one built by analogy in space group C2/m, lies 8 meV per atom below the crystal."]}, "run_times": {"this_property": ["HSE06 single point with band energies (12 atoms, 75 k-points, bands at 4 k-points): 19 s on 16 vCPUs (Intel Xeon 6975P-C).", "r²SCAN single point with independent-particle optics (12 atoms, 75 k-points, 115 bands, k·p interpolation between the k-points): 38 s on 4 vCPUs (AMD EPYC).", "r²SCAN single point with independent-particle optics (12 atoms, 75 k-points, 1 k-point for the optics, 17 empty bands): 9 s on 4 vCPUs (AMD EPYC).", "Together these used 8.2 vCPU-minutes."]}}